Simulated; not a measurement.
{"formula": "PbLa2Br8", "space_group": "C2/m", "property": "Bader charges", "method": {"name": "r²SCAN+rVV10, with Bader's analysis of the density", "program": "our DFT code", "known_error": "In our tests on over 100 crystals, our DFT code's and VASP's mean charges of an element differed by 0.01 e in the median, and by about 0.3 e at most, in perchlorates, where our DFT code's match a calculation with all the electrons."}, "notes": ["Sites are numbered by element in the order of the structure's list, and are given only where an element's atoms differ by 0.05 e or more.", "A Bader charge is not an oxidation state: in a salt it's usually smaller, and in an alloy it also counts how the atoms share the space.", "Our own script averages the atoms' charges, and gives any maximum of the density on a bond between two like atoms of a non-metal or metalloid to those atoms.", "The values leave out spin–orbit coupling.", "The remaining notes are on the crystal's structure and ground state.", "Without spin–orbit coupling, the gap in r²SCAN+rVV10 of a halide of Tl or Pb is typically about 10% too narrow.", "With spin–orbit coupling a gap in r²SCAN+rVV10 is usually too narrow, so it needn't be nearer the real one than the gap without."], "structure": {"cell": {"a": 21.67, "b": 4.293, "c": 7.744, "beta": 90.05}, "sites": [["Pb", "2a", 0, 0, 0], ["La", "4i", 0.3386, 0, 0.6699], ["Br", "4i", 0.1088, 0, 0.5462], ["Br", "4i", 0.1407, 0, 0.0411], ["Br", "4i", 0.2646, 0, 0.3137], ["Br", "4i", 0.481, 0, 0.7358]], "relaxed_in": "r²SCAN+rVV10", "starting_structure": "a calculated one from the Alexandria database"}, "values": {"mean_charges_e": {"Pb": 1.2, "La": 2.02, "Br": -0.65}, "charges_of_unlike_sites_e": {"Br1": -0.65, "Br2": -0.67, "Br3": -0.69, "Br4": -0.61}, "mean_basin_volumes_Å3": {"Pb": 25.2, "La": 21.4, "Br": 36.1}}, "ground_state": {"method": "r²SCAN+rVV10", "program": "our DFT code", "energy_above_hull_meV_per_atom": 45, "magnetic_order": "none"}, "run_times": {"this_property": ["Our DFT code, r²SCAN+rVV10 single point with Bader charges (11 atoms, 135 k-points): 13 s on 16 vCPUs (Intel Xeon)."]}}